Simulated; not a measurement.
{"formula": "KOH", "space_group": "P2_1/c", "property": "relaxed structure and ground state", "method": {"name": "optB86b-vdW", "program": "VASP 6.6.1", "in_general": "The crystal is relaxed with density functional theory in VASP, a plane-wave PAW code, using optB86b-vdW, a nonlocal van der Waals functional, with spin. DFT starts from a learned potential's guess (PET-MAD or PET-OMat) where that lies near the starting structure, and from the starting structure too where the guess goes far. A few collinear magnetic orders are tried wherever a moment survives, and the relaxation keeps the starting symmetry unless such an order lowers it. All this is at 0 K, for perfectly ordered crystals, without zero-point energy, spin–orbit coupling or a Hubbard U. VASP gives the energies, forces and stresses, and our own optimiser moves the atoms and the cell, with the stress corrected for the finite cutoff.", "caveats": ["When hot, KOH is cubic, with its OH ions oriented at random. This is an ordered monoclinic form."]}, "structure": {"cell": {"a": 5.591, "b": 3.947, "c": 7.85, "beta": 110.85}, "sites": [["K", "4e", 0.219, 0.2488, 0.4302], ["O", "4e", 0.2908, 0.7299, 0.1994], ["H", "4e", 0.4347, 0.6082, 0.7337]], "relaxed_in": "optB86b-vdW", "starting_structure": "a measured one, of the deuterated compound, from the Crystallography Open Database", "before_relaxation": {"space_group": "P2_1/c", "cell": {"a": 5.903, "b": 3.942, "c": 7.922, "beta": 113.95}, "sites": [["K", "4e", 0.205, 0.243, 0.441], ["O", "4e", 0.266, 0.736, 0.211], ["H", "4e", 0.431, 0.639, 0.737]]}}, "values": {"volume_Å3_per_atom": 13.49, "density_g_per_cm3": 2.3, "formation_energy_eV_per_atom": -1.435, "band_gap_eV": 3.95, "least_direct_gap_eV": 3.97, "magnetic_order": "none"}, "measured": ["Measured at an unlisted temperature: a = 5.903 Å, b = 3.942 Å, c = 7.922 Å and β = 113.95° (Mach et al., Zeitschrift für anorganische und allgemeine Chemie 553, 187, 1987; COD 1538672). That crystal had deuterium in place of hydrogen. The relaxed volume is 3.9% smaller. In the measured cell, the relaxed fractional coordinates put every atom within 0.21 Å of its measured place."], "notes_on_the_results": {"notes": ["Relaxed KOH: space group P2_1/c, 12 atoms in the primitive cell, 13.49 Å³ per atom, 2.30 g/cm³", "Neighbours: K has 7 O at 2.66 to 3.25 Å. O has 1 H at 0.99 Å and 7 K at 2.66 to 3.25 Å. H has 1 O at 0.99 Å, and faces 1 O at 1.96 Å (O–H···O 177°). The shortest K–K distance is 3.53 Å.", "The strongest bonds, judged by their lengths, form a three-dimensional network, which would be layers without the K–O bonds of 3.21 Å or more.", "DFT ends in this structure both from the starting structure and from a learned potential's guess.", "Formation energy: −1.435 eV per atom, from bcc K (space group Im-3m), O₂ molecules and H₂ molecules.", "Magnetism: no moments survive from a start with parallel spins.", "Band gap (optB86b-vdW): 3.95 eV, indirect, from the zone-boundary point k = (0.5, 0, 0) to Γ. The least direct gap is 3.97 eV, at Γ. Here k is in the reciprocal axes of the conventional cell."]}, "run_times": {"this_calculation": ["VASP, optB86b-vdW single point, 3 runs (12 atoms): from 47 s to 2.9 min (both of those: 36 k-points, spin-polarised, light settings) on 16 vCPUs (AMD EPYC), summing to 4.7 min.", "The learned potential PET-OMat, finite-difference Hessian to precondition DFT's relaxation, 3 runs (12 atoms): 10 to 13 s each on 4 vCPUs (Intel Xeon), summing to 34 s.", "VASP, optB86b-vdW relaxation, 3 runs (12 atoms): from 1.9 min (36 k-points, 5 steps) to 2.6 min (24 k-points, 8 steps) on 16 vCPUs, summing to 6.7 min.", "VASP, optB86b-vdW single point with band energies (12 atoms, 60 k-points, bands at 156 k-points): 2.0 min on 16 vCPUs (Intel Xeon).", "Together these used 3.6 vCPU-hours."]}}